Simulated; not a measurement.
{"formula": "AcAl2", "space_group": "P6/mmm", "property": "optical response and colour of a metal", "method": {"name": "r²SCAN", "program": "dft", "known_error": "In our tests on 21 metals, its reflectance near 633 nm missed the measured one by 4 percentage points in the median, but by 19 to 28 in copper, TiN and AuAl₂, and in an earlier test by 38 in VN."}, "notes": ["The spectrum is that of independent particles, without local fields or spin–orbit coupling. The free electrons' damping isn't calculated, but taken as 0.1 eV. The transitions between bands are smeared by 0.1 eV, and their lifetimes, which would smooth peaks and dips, are left out.", "A reflectance is a flat surface's at normal incidence, and the colour is that of its mirror reflection in daylight. They and ε are means over polarisations. The film is free-standing and has that mean ε, and the sunlight is AM1.5G. The sphere is far smaller than the wavelength, and a value for a range is a mean over photon energy. The dip is the lowest clear local minimum from 390 to 750 nm, and its place is only rough.", "The lowest plasmon is taken as the first energy at which ε₁ rises through zero with an ε₂ under 2, or under 5 if that zero is sharp. The strongest peak of energy loss can lie far higher. Over 8 eV ε₁ often grazes zero, so the plasmon can be many eV wide, and another zero could have counted. Its energy hasn't been tested against measurement."], "structure": {"cell": {"a": 4.525, "c": 4.754}, "sites": [["Ac", "1a", 0, 0, 0], ["Al", "2d", "1/3", "2/3", 0.5]], "relaxed_in": "r²SCAN", "starting_structure": "a guess, made by putting other elements into another crystal's structure, and relaxing or resizing it with learned potentials"}, "values": {"unscreened_plasma_energy_of_free_electrons_eV": 3.68, "least_unscreened_plasma_energy_over_polarisations_eV": 3.24, "polarisation_of_plasmon_and_onset": "across c", "lowest_plasmon_eV": 11.93, "interband_onset_eV": null, "reflectance_percent": {"450 nm": 49, "550 nm": 50, "633 nm": 43, "650 nm": 42}, "permittivity_at_633_nm": {"ε1": 8.9, "ε2": 15}, "dip_in_reflectance": {"wavelength_nm": 660, "reflectance_percent": 42}, "interband_ε2": {"0.5 eV": 7.1, "0.75 eV": 12, "1 eV": 14, "1.25 eV": 19, "1.5 eV": 24, "2 eV": 15, "3 eV": 17, "5 eV": 5.4}, "colour_CIELAB": {"L*": 76, "a*": -6, "b*": -1, "C*": 6}, "sunlight_absorbed_by_an_opaque_piece_percent": 50, "daylight_through_a_10_nm_film_percent": 23, "width_of_hyperbolic_range_eV": 0.0, "absorption_of_a_small_sphere_in_water_um2_per_um3": {"400 to 700 nm": 13, "700 to 1350 nm": 5.3}, "mean_interband_ε2_from_800_to_2500_nm": 16}, "ground_state": {"method": "r²SCAN", "program": "dft", "energy_above_hull_meV_per_atom": 0, "magnetic_order": "none"}, "notes_on_the_results": {"notes": ["The free electrons' plasma energy is 3.68 eV (3.9 across c and 3.2 along c). The plasmon is given for light polarised across c, where the crystal conducts best. That polarisation's ε₁ first rises through zero at 0.69 eV, but with an ε₂ of 17 that is too damped to count as a plasmon. The lowest zero that is sharp, or has little loss, is the plasmon at 11.93 eV.", "Up to 8 eV, the mean ε₂ of the transitions between bands has local peaks of 24 at 1.4 eV and 22 at 2.4 eV. For light polarised across c, the ε₂ of the transitions between bands is already over 1 at 0.3 eV, the lowest energy that is looked at, so no onset is given. A clear window, in which it stays under 1 just above the plasmon, is looked for only where the plasmon lies under 5 eV.", "At 633 nm, depending on the polarisation, it reflects 41% across c and 47% along c, a contrast of 6 points.", "Between 0.5 and 5 eV, a small sphere of it in water absorbs with its most prominent peak at 1.72 eV, where its cross-section for each volume is 10 μm² per μm³ and ε is 2.5 + 13i for the polarisation that absorbs most. By 5 eV that cross-section has risen further, to 103. The sphere's plasmon needs ε₁ near −3.5 and a small ε₂.", "From 2.91 eV to 3.55 eV, ε₁ is negative for one polarisation and positive for another, and that is the widest of several such stretches. But to count as hyperbolic it has to be larger in size than ε₂ in both, and no such range is 0.05 eV wide. Within that stretch it comes nearest at 3.25 eV, where ε is −2.9 + 18i across c and 2.2 + 14i along c."]}, "run_times": {"this_property": ["r²SCAN single point with independent-particle optics (3 atoms, 900 k-points, 36 empty bands, k·p interpolation between the k-points): 7.1 min on 4 vCPUs (Intel Xeon)."]}}